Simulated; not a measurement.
{"formula": "ZnSnO3", "space_group": "R-3", "property": "lattice thermal conductivity", "of": {"temperature_K": 300}, "method": {"name": "the phonons' Boltzmann equation with three-phonon, four-phonon and isotope scattering, and wave-like tunnelling between branches, on forces from r²SCAN", "program": "The DFT code, phono3py 4.13 and FourPhonon 1.3, with our own scripts for the force constants", "known_error": "In our test of r²SCAN near 300 K on 44 crystals that are bonded in three dimensions, it lay typically 13% above single crystals' measured values and 50% above polycrystals', and one in ten was off by a factor of 2."}, "notes": ["The crystal is taken as perfectly ordered, and any mixing of its elements on one kind of site, as in a solid solution, would usually lower the conductivity, and greatly if their masses differ widely.", "The conductivity is a mean over directions, for the perfect lattice as it is at 0 K, whether or not that survives to this temperature.", "The force constants were fitted to the forces in 142 randomly displaced supercells, with Born charges found by perturbation theory with r²SCAN.", "The strongest bonds set the cubic forces' share, which says little of a loosely held atom.", "The carriers' medians are weighted by the heat that each mode carries, and that of the free path needn't be the product of the other two. These medians follow whichever modes still carry the heat, so more scattering can raise them.", "Branches are counted from the lowest at each wavevector.", "The phonons' mesh has 1,089 wavevectors, and a listed mode's share of the heat is that of all its equivalent wavevectors together. The modes nearest Γ also stand for the longer waves that the mesh misses, so their shares, and those of the lowest frequencies, depend on the mesh.", "Tunnelling between branches is in the conductivity, and is left out of the shares of the heat and of the medians.", "The grains' walls are taken to scatter every phonon. The values by axis within one grain have the bulk crystal's tunnelling.", "Wavevectors q are in the reciprocal axes of the conventional cell.", "The values leave out spin–orbit coupling.", "The remaining notes are on the crystal's structure and ground state.", "A real form can lie above another if it is made at high pressure or temperature. DFT can also misrank two forms, as r²SCAN puts rutile above anatase, and hcp Co above bcc.", "The gap of an oxide of Zn, Cd, In or tetravalent Sn in r²SCAN is often half the real one."], "caution": "The crystal's structure or ground state is in some doubt; see the notes after the results.", "values": {"conductivity_W_per_m_K": 7.1, "conductivity_by_axis_W_per_m_K": {"a": 7.7, "b": 7.7, "c": 5.9}, "isotopically_pure_conductivity_W_per_m_K": 7.2, "conductivity_in_100_nm_grains_W_per_m_K": 4.4, "conductivity_by_axis_within_one_100_nm_grain_W_per_m_K": {"a": 4.8, "b": 4.8, "c": 3.6}, "frequency_below_which_heat_is_carried_in_100_nm_grains_cm-1": {"50%": 79, "90%": 212}, "percent_of_heat_by_the_lowest_three_branches_in_100_nm_grains": 73, "lattice_thermal_diffusivity_mm2_per_s": 2.5, "isochoric_heat_capacity_MJ_per_m3_K": 2.83, "heat_carriers": {"median_free_path_nm": 47, "median_speed_km_per_s": 3.3, "median_lifetime_ps": 12, "percent_of_heat_capacity_that_carries_half_the_heat": 0.64}, "frequency_below_which_heat_is_carried_cm-1": {"50%": 59, "90%": 163}, "percent_of_heat_by_frequency_cm-1": {"0 to 25": 11, "25 to 50": 31, "50 to 75": 21, "75 to 100": 18, "100 to 125": 3, "125 to 150": 4, "150 to 175": 3, "175 to 200": 2, "200 to 225": 1, "225 to 250": 1, "over 250": 5}, "percent_of_heat_by_branch": {"1": 17, "2": 48, "3": 19, "4": 2, "5": 1, "6": 2, "7 to 30": 11}, "modes_that_carry_the_most_heat": [{"branch": 2, "at": "q = (1/11, 0, 0)", "equivalent_wavevectors": 6, "frequency_cm-1": 23, "speed_km_per_s": 3.6, "lifetime_ps": 140, "percent_of_heat": 8.7}, {"branch": 3, "at": "q = (1/11, 0, 0)", "equivalent_wavevectors": 6, "frequency_cm-1": 45, "speed_km_per_s": 6.6, "lifetime_ps": 30, "percent_of_heat": 6.3}, {"branch": 2, "at": "q = (0, 1/11, 1/3)", "equivalent_wavevectors": 6, "frequency_cm-1": 35, "speed_km_per_s": 3.4, "lifetime_ps": 92, "percent_of_heat": 5.3}, {"branch": 2, "at": "q = (1/11, 0, 1/3)", "equivalent_wavevectors": 6, "frequency_cm-1": 35, "speed_km_per_s": 3.4, "lifetime_ps": 82, "percent_of_heat": 4.8}, {"branch": 3, "at": "q = (0, 0, 1/3)", "equivalent_wavevectors": 2, "frequency_cm-1": 45, "speed_km_per_s": 5.5, "lifetime_ps": 40, "percent_of_heat": 2.8}, {"branch": 3, "at": "q = (1/11, 0, 1/3)", "equivalent_wavevectors": 6, "frequency_cm-1": 58, "speed_km_per_s": 5.6, "lifetime_ps": 12, "percent_of_heat": 1.8}, {"branch": 1, "at": "q = (0, 1/11, 1/3)", "equivalent_wavevectors": 6, "frequency_cm-1": 31, "speed_km_per_s": 4.1, "lifetime_ps": 21, "percent_of_heat": 1.7}, {"branch": 2, "at": "q = (1/11, 1/11, 0)", "equivalent_wavevectors": 6, "frequency_cm-1": 40, "speed_km_per_s": 3.4, "lifetime_ps": 36, "percent_of_heat": 1.6}], "heat_capacity_weighted_anharmonic_linewidth_percent_of_frequency": 2.3, "cubic_forces_at_classical_thermal_displacements_percent_of_harmonic": 15, "four_phonon_percent_of_heat_carrying_phonons_scattering": 12, "tunnelling_percent_of_conductivity": 5}, "structure": {"cell": {"a": 5.3, "c": 14.058}, "sites": [["Zn", "6c", 0, 0, 0.1351], ["Sn", "6c", 0, 0, 0.3503], ["O", "18f", 0.0074, 0.3061, 0.2519]], "relaxed_in": "r²SCAN", "starting_structure": "a calculated one from the Materials Project"}, "ground_state": {"method": "r²SCAN", "program": "dft", "energy_above_hull_meV_per_atom": 55, "magnetic_order": "none"}, "notes_on_the_results": {"notes": ["The conductivity would be 13% higher without four-phonon scattering, and unchanged in the relaxation-time approximation.", "Our own correction for the longest sound waves, which phono3py's mesh samples poorly, gives 13% of the conductivity.", "Tunnelling isn't calculated again for the mean values without four-phonon scattering, with one isotope of each element and in grains, but is held at 0.33 W/(m K).", "By the fitted force constants, the lowest optical mode at Γ is 119 cm⁻¹, moving the atoms mostly along c, with 68% of its kinetic energy on Zn and 31% on Sn; and the lowest mode of the waves that double the cell, at q = (0, 0, 3/2), is 61 cm⁻¹, moving the atoms mostly perpendicular to c, with 64% of its kinetic energy on Sn, 20% on O and 16% on Zn.", "A separate calculation of its harmonic spectrum, by frozen waves, found no imaginary mode at its own wavevectors.", "The remaining notes are on the crystal's structure and ground state.", "Another structure of this formula, one from the Materials Project in space group R3c, lies 23 meV per atom below the crystal."]}, "run_times": {"this_property": ["Drawing of randomly displaced supercells: 2 s on 4 vCPUs (AMD EPYC).", "r²SCAN single point, 144 runs: from 10 s (30 atoms, 9 k-points) to 27 s (50 atoms, 2×2×2 k-mesh) on 4 vCPUs (AMD EPYC), summing to 43 min.", "r²SCAN single point, 2 runs (50 atoms, 12 k-points): 9 s each on 16 vCPUs (AMD EPYC).", "r²SCAN DFPT permittivity and Born charges with their ground state (10 atoms, 5×5×5 k-mesh, further k-points of its own for the field's response): 15 s on 16 vCPUs (AMD EPYC).", "phono3py and FourPhonon, phonon Boltzmann transport with three-phonon scattering and randomly sampled four-phonon processes, after a fit of force constants to given forces (10 atoms, 1,089 three-phonon q-points): 5.3 min on 16 vCPUs (AMD EPYC).", "Together these used 4.4 vCPU-hours."]}}